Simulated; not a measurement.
{"formula": "Mg5RhAu2", "space_group": "Pbam", "property": "plasma frequency and Fermi velocity", "method": {"name": "r²SCAN", "program": "The DFT code and BoltzTraP2 26.3.1", "known_error": "In our tests on 28 metals, its plasma frequencies missed the measured ones by 13% in the median and were mostly too high, most of all in the magnets Fe and FeSn, at 1.7 and 2.6 times the measured."}, "notes": ["BoltzTraP2 interpolated the bands from 891 irreducible k-points. The sums over the Fermi surface are at 300 K, without spin–orbit coupling. The plasma frequency is Drude's, unscreened. All electrons are taken to have one mean free path λ, which isn't calculated. Correlations that make electrons heavier are left out."], "values": {"plasma_frequency_eV": 4.67, "rms_fermi_velocity_1e5_m_per_s": 7.24, "resistivity_times_mean_free_path_1e-16_ohm_m2": 17.8, "lowest_plasma_frequency_eV": 4.12, "highest_plasma_frequency_eV": 5.15, "resistivity_times_mean_free_path_along_best_axis_1e-16_ohm_m2": 15.2, "resistivity_times_mean_free_path_along_worst_axis_1e-16_ohm_m2": 21.5}, "structure": {"cell": {"a": 5.659, "b": 11.142, "c": 4.417}, "sites": [["Mg", "2a", 0, 0, 0], ["Mg", "4g", 0.0976, 0.2661, 0], ["Mg", "4h", 0.174, 0.6063, 0.5], ["Rh", "2c", 0, 0.5, 0], ["Au", "4h", 0.1728, 0.8652, 0.5]], "relaxed_in": "r²SCAN", "starting_structure": "a calculated one from the Alexandria database"}, "ground_state": {"method": "r²SCAN", "program": "dft", "energy_above_hull_meV_per_atom": 26, "magnetic_order": "none"}, "notes_on_the_results": {"notes": ["The plasma frequency is 5.15 eV along c, 4.68 along b and 4.12 along a, with a root mean square of 4.67. On their own k-mesh, these sums have 0.28 states per eV and atom at the Fermi level.", "The resistivity times λ is 15.2 × 10⁻¹⁶ Ω m² along c, 17.8 along b and 21.5 along a, with a harmonic mean of 17.8."]}, "run_times": {"this_property": ["r²SCAN single point with band energies, 7 runs (16 atoms, 168 k-points): from 15 s (bands at 147 k-points) to 40 s (bands at 320 k-points) on 16 vCPUs (AMD EPYC), summing to 3.3 min.", "BoltzTraP2, band interpolation and Boltzmann transport, 4 runs (16 atoms, 8 bands): from 6 s (56 irreducible k-points) to 10 s (891 irreducible k-points) on 4 vCPUs (AMD EPYC), summing to 32 s.", "Together these used 55 vCPU-minutes."]}}